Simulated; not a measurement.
{"formula": "Ti2MnIr2AgGa2", "space_group": "P-4m2", "property": "plasma frequency and Fermi velocity", "method": {"name": "r²SCAN", "program": "The DFT code and BoltzTraP2 26.3.1", "known_error": "In our tests on 28 metals, its plasma frequencies missed the measured ones by 13% in the median and were mostly too high, most of all in the magnets Fe and FeSn, at 1.7 and 2.6 times the measured."}, "notes": ["BoltzTraP2 interpolated the bands from 4641 irreducible k-points. The sums over the Fermi surface are at 300 K, without spin–orbit coupling. The plasma frequency is Drude's, unscreened. All electrons are taken to have one mean free path λ, which isn't calculated. Correlations that make electrons heavier are left out.", "These are the figures of the magnetic order that is given, and can change much with that order.", "The remaining notes are on the crystal's structure and ground state.", "r²SCAN can give a metal moments that are too large, or that the real one lacks, and can choose the wrong order."], "values": {"plasma_frequency_eV": 2.25, "rms_fermi_velocity_1e5_m_per_s": 2.42, "resistivity_times_mean_free_path_1e-16_ohm_m2": 25.4, "lowest_plasma_frequency_eV": 1.65, "highest_plasma_frequency_eV": 2.5, "resistivity_times_mean_free_path_along_best_axis_1e-16_ohm_m2": 21.0, "resistivity_times_mean_free_path_along_worst_axis_1e-16_ohm_m2": 44.0}, "structure": {"cell": {"a": 4.433, "c": 6.001}, "sites": [["Ti", "2g", 0, 0.5, 0.2439], ["Mn", "1a", 0, 0, 0], ["Ir", "1b", 0.5, 0.5, 0], ["Ir", "1d", 0, 0, 0.5], ["Ag", "1c", 0.5, 0.5, 0.5], ["Ga", "2g", 0, 0.5, 0.755]], "relaxed_in": "r²SCAN", "starting_structure": "a calculated one from the Open Quantum Materials Database"}, "ground_state": {"method": "r²SCAN", "program": "dft", "energy_above_hull_meV_per_atom": 130, "magnetic_order": "antiferromagnetic"}, "notes_on_the_results": {"notes": ["The plasma frequency is 2.50 eV in the ab plane and 1.65 along c, with a root mean square of 2.25. On their own k-mesh, these sums have 0.49 states per eV and atom at the Fermi level.", "The resistivity times λ is 21.0 × 10⁻¹⁶ Ω m² in the ab plane and 44.0 along c, with a harmonic mean of 25.4."]}, "run_times": {"this_property": ["r²SCAN single point with band energies, 19 runs (16 atoms, 392 k-points, spin-polarised): from 28 s (bands at 46 k-points) to 6.4 min (bands at 516 k-points) on 16 vCPUs, summing to 46 min.", "BoltzTraP2, band interpolation and Boltzmann transport, 4 runs (16 atoms, 14 bands): from 3 s (46 irreducible k-points) to 25 s (1,590 irreducible k-points) on 4 vCPUs (AMD EPYC), summing to 37 s.", "BoltzTraP2, band interpolation and Boltzmann transport (16 atoms, 14 bands, 4,641 irreducible k-points): 96 s on 32 vCPUs (Intel Xeon).", "Together these used 13 vCPU-hours."]}}